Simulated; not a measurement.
{"formula": "Ba7Zr(BO3)6", "space_group": "R-3", "property": "point defect", "of": {"defect": "Ba on Zr's site"}, "method": {"name": "HSE06 supercell at one k-point, with the atoms held where r²SCAN left them after a search in PBEsol, and corrected for its size", "program": "VASP 6.6.1, with our DFT code for the band gap and the permittivities, and pydefect 0.10.1 for the correction", "known_error": "This sort of defect wasn't checked systematically, but donors' levels deeper than 0.1 eV were 0.3 eV from measured ones on average, and anion vacancies' 0.5 eV; it binds localised holes less deeply than our study in r²SCAN, by up to 2 eV in the widest gaps."}, "notes": ["Charges from 0 to −2 were calculated, in a supercell of 64 atoms whose images lie 10.0 Å apart. There, at one mean-value k-point, away from Γ, VASP relaxed nine defect structures with PBEsol, and then, with r²SCAN, the best at each charge that the defect held. A relaxation stops, often at its first step in the second functional, once it is predicted to gain under 4 meV more in the first or 8 meV in the second, and that gain is counted. One that runs out of steps may have up to 50 meV left. The size correction (after Kumagai and Oba) uses a static permittivity of 12.1 to 12.5 by axis.", "The remaining notes are on the crystal's structure and ground state.", "The gap in r²SCAN is typically 20 to 30% too narrow, by our tests."], "caution": "Some of these results are doubtful; see the notes after them.", "values": {"stable_charges": null, "transition_levels": null}, "structure": {"cell": {"a": 13.146, "c": 9.697}, "sites": [["Ba", "3a", 0, 0, 0], ["Ba", "18f", 0.0396, 0.4667, 0.309], ["Zr", "3b", 0, 0, 0.5], ["B", "18f", 0.0583, 0.1952, 0.248], ["O", "18f", -0.0032, 0.7459, 0.7961], ["O", "18f", 0.0382, 0.1495, 0.3839], ["O", "18f", 0.0443, 0.8656, 0.1677]], "relaxed_in": "r²SCAN", "starting_structure": "a guess, made by putting other elements into another crystal's structure, and relaxing or resizing it with learned potentials"}, "ground_state": {"method": "r²SCAN", "program": "our DFT code", "energy_above_hull_meV_per_atom": 0, "magnetic_order": "none"}, "notes_on_the_results": {"notes": ["VASP then ran HSE06 on three of the defect's structures and on the perfect cell, with the atoms held. Those are the states that were stable in r²SCAN or might become so, and the hybrid hasn't tested any other charge. The valence-band top is the perfect cell's highest level, moved by r²SCAN's step from its k-point to the true top, and the gap of 5.7 eV is HSE06's by our DFT code.", "Its levels in HSE06 aren't settled, since not every run finished soundly.", "Counting from the valence-band top, the study from r²SCAN's energies, in the same gap, has (0/−1) not settled; (−1/−2) at 1.79 eV. That study's energy at a charge of −1 isn't plain r²SCAN's, whose self-interaction tends to spread a carrier. The trapped hole's energy is taken from its orbital, as calculated in the same structure without that carrier.", "These further numbers aren't settled. By HSE06's own states, at −1 and −2, (−1/−2) lies 1.07 eV above the valence-band top."]}, "run_times": {"this_property": ["Our DFT code, r²SCAN single point (32 atoms, 3×3×3 k-mesh): 19 s on 4 vCPUs (Intel Xeon).", "Our DFT code, HSE06 single point with band energies (32 atoms, 3×3×3 k-mesh, bands at 1 k-point): 2.6 min on 16 vCPUs (AMD EPYC).", "Our DFT code, r²SCAN single point with band energies (32 atoms, 54 k-points, bands at 4 k-points): 10 s on 16 vCPUs (AMD EPYC).", "Our DFT code, r²SCAN DFPT Γ-point phonons, permittivity and Born charges with their ground state (32 atoms, 3×3×3 k-mesh, further k-points of its own for the field's response): 58 s on 16 vCPUs (AMD EPYC).", "pydefect, finite-size charge corrections, 19 runs: 2 to 7 s each on 4 vCPUs, summing to 71 s.", "Its runs, timed or not, include those on the perfect crystal, and the semilocal search for the defect's structures."]}}